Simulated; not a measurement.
{"material": "amorphous SiO₂/largely crystalline HfO₂ with an oxide layer of 75% Zr and 25% Nd", "family": "dipole layers between amorphous silica and largely crystalline hafnia", "design": {"dopant": "Zr", "codopant": "Nd", "share": 25}, "added_cations_1e14_per_cm2": {"Nd": 1.81, "Zr": 5.44}, "method": "Learned potentials made this structure. NEP89 quenched the two films, and PET-MAD relaxed them, and then, with every mass set to 25 u, melted the middle of the stack at 5000 K, held it at 3200 K for 4.5 ps, cooled it to 1400 K in 9 ps and then to 100 K, and relaxed it. r²SCAN in our DFT code at 500 eV (PAW, Γ point, dipole correction) then relaxed it for up to 12 steps, towards 0.12 eV/Å. Atoms tagged 0 stayed where the potentials put them, and those tagged 2 moved as one body. The undoped stacks' and crystalline oxides' values were calculated beforehand in our DFT code, with the same PAW files. A threshold shift is the vacuum step of a blank, which is the same stack with a layer of HfO₂, less this stack's. The learned potential is poor for open 4f shells, so it melted La in place of Nd, and only the DFT relaxation tells the two apart. There Nd is trivalent, with its 4f electrons held in the core, so their levels are left out of the gap.", "check_against_measurements": "This method missed its check: for six elements, differences between mean shifts were 0.32 V off, where 0.25 was allowed and predicting no change gives 0.44. That supports a large change's direction, and not its size. The other quantities are unchecked. No measured shift was compared for Nd. No measured shift was compared for Zr.", "limits": "There is no silicon channel, gate metal or fixed charge, and the layer was put at the interface by hand. The potentials have no explicit long-range electrostatics. PET-MAD's energies favour large dipoles more than r²SCAN's do, so it probably exaggerates differences between layers. The slab's free faces can set its gap. The melt's height is fixed by an assumed volume for each oxide, which the added thickness mostly repeats.", "note": "This is one small glass. Its step scatters from glass to glass by 0.6 to 1.2 V, depending on the layer, so only the mean of many is a prediction. A state's shares are as our DFT code divides it among the atoms, and another division would give other shares.", "caution": "Some of these results are doubtful; see the notes after them.", "zero_of_the_shifts": "The blank only adds HfO₂ to HfO₂, which should shift nothing, yet its vacuum step lies 0.26 ± 0.05 V from that of the stack with no layer, for an unknown cause. So the zero of these shifts is unsure by about that much, and those from the blank were mostly more negative than the measured ones. This layer's mean shift is negative from the blank and positive from the stack with no layer, so the calculation doesn't show which way it moves a threshold.", "threshold_shift_of_all_cells_V": {"mean": -0.208, "standard_error": 0.073, "cells": 128, "mean_from_the_stack_with_no_layer": 0.056}, "r2SCAN": {"vacuum_step_hafnia_less_silica_eV": -1.761, "slab_gap_eV": 3.8, "highest_filled_state_shares": {"O": 0.95, "Si": 0.0, "Hf": 0.05, "Nd": 0.0, "Zr": 0.0}, "lowest_empty_state_shares": {"O": 0.38, "Si": 0.01, "Hf": 0.55, "Nd": 0.0, "Zr": 0.07}, "threshold_shift_V": 0.67, "largest_force_left_eV_per_angstrom": 0.153, "dopants": {"Nd": {"effective_coordination_number": 6.64, "oxygen_bond_angstrom": 2.483, "share_of_its_oxygens_on_Si": 0.31, "share_of_its_oxygens_on_Hf": 0.54}, "Zr": {"effective_coordination_number": 5.47, "oxygen_bond_angstrom": 2.092, "share_of_its_oxygens_on_Si": 0.38, "share_of_its_oxygens_on_Hf": 0.59}}, "Si_O_Si_bridges": 42, "oxygens_on_one_Si": 12, "O_O_bonds": 0}, "structure_from_the_learned_potentials": {"cell_angstrom": [10.5, 10.5, 29.0], "elements": "O O O Si O O Si Si O O O O O O Si O O Si Si O O O Si O O Si Si Si Si O O O Si Si O O O O O O O O O Si O Si O O O O O O Si Si Si O Si O Si O Si O O Si O Si Si O O O O O O O Hf Hf O O O Hf O O O Hf O Hf Hf O O O O Hf O Hf O O Hf O Hf O Hf O O Hf O Hf O O O O O O Hf O O O O Hf Hf Hf O O O O O Hf O Hf O O O Hf Hf Hf O O Hf O Hf O O O O O O O O O O O Nd O O O O O Zr Nd Zr O Zr Zr O Zr Zr O O", "tags": "01010100010011000111100111110000001010000111001100110011100000001111001121211112211112222111111121111222212212222111221122211112121121122122112111111111111111111111111", "positions_angstrom": [[1.491, 1.993, 8.652], [2.412, 3.973, 10.18], [9.067, 2.102, 5.146], [3.304, 7.439, 11.876], [9.126, 8.83, 7.304], [3.408, 7.997, 10.364], [10.117, 4.784, 8.028], [3.852, 3.66, 6.315], [1.049, 8.034, 7.371], [5.721, 8.547, 9.334], [8.272, 7.332, 5.304], [5.706, 0.946, 7.873], [6.805, 1.988, 9.805], [0.234, 10.23, 8.514], [5.2, 6.271, 6.93], [8.322, 10.027, 5.109], [3.523, 3.583, 7.875], [0.752, 0.823, 9.539], [2.565, 4.55, 11.663], [1.074, 5.065, 12.008], [9.998, 8.813, 12.293], [2.605, 4.09, 5.403], [10.39, 8.672, 8.307], [5.441, 1.82, 12.263], [7.792, 7.996, 10.948], [9.826, 1.95, 11.942], [6.787, 9.114, 10.387], [10.143, 4.896, 11.259], [1.323, 4.971, 5.778], [8.034, 4.657, 5.5], [4.728, 7.453, 5.924], [4.507, 6.543, 8.377], [7.152, 0.854, 8.624], [3.943, 8.838, 6.22], [1.694, 0.047, 10.58], [4.949, 4.838, 6.226], [10.123, 4.784, 9.64], [9.481, 3.463, 7.324], [6.614, 1.457, 5.428], [8.233, 0.871, 7.405], [0.058, 4.29, 5.038], [7.676, 10.109, 9.488], [5.544, 3.974, 11.235], [4.254, 8.016, 8.991], [1.112, 4.947, 7.406], [1.286, 8.006, 5.758], [10.011, 1.474, 10.4], [3.111, 3.545, 12.79], [4.82, 10.1, 5.793], [6.773, 6.34, 7.191], [9.511, 3.558, 11.908], [10.15, 7.92, 9.722], [9.26, 3.594, 5.707], [5.319, 1.043, 6.283], [2.882, 2.824, 9.135], [4.456, 8.036, 12.904], [5.501, 2.437, 10.713], [9.29, 6.03, 7.389], [9.034, 8.709, 5.68], [0.013, 8.662, 5.03], [8.076, 6.075, 6.307], [2.578, 8.879, 5.37], [1.52, 6.485, 5.281], [8.101, 0.973, 5.783], [6.036, 9.83, 11.588], [5.214, 7.458, 14.264], [9.375, 7.823, 11.168], [1.915, 7.908, 12.497], [3.565, 8.89, 7.799], [4.25, 2.17, 5.887], [4.1, 2.052, 9.911], [8.579, 1.297, 12.759], [6.878, 5.398, 23.264], [3.948, 0.057, 15.39], [4.166, 5.635, 23.363], [4.937, 7.263, 17.471], [8.294, 7.187, 15.0], [6.06, 5.768, 16.583], [1.6, 2.984, 16.936], [4.283, 1.732, 23.403], [8.19, 0.283, 23.406], [4.418, 2.987, 14.904], [8.218, 1.394, 21.058], [8.749, 8.403, 19.515], [4.348, 3.683, 18.506], [6.948, 7.325, 22.577], [1.384, 3.591, 21.794], [5.244, 7.348, 23.796], [10.464, 3.515, 23.383], [1.415, 0.203, 17.142], [9.43, 2.199, 18.183], [5.593, 0.669, 16.494], [0.296, 5.318, 18.028], [2.51, 9.339, 16.188], [8.762, 10.251, 18.734], [0.097, 8.061, 19.303], [9.54, 9.106, 23.198], [2.294, 6.624, 20.249], [3.732, 5.3, 19.721], [6.191, 1.006, 14.551], [7.732, 1.575, 19.137], [8.007, 8.083, 23.97], [8.293, 6.208, 21.432], [9.156, 5.135, 22.957], [5.673, 1.982, 21.97], [2.728, 2.404, 18.462], [2.697, 2.142, 22.321], [4.876, 5.422, 21.549], [8.078, 4.32, 17.066], [2.312, 5.048, 22.8], [2.961, 0.024, 23.563], [8.465, 9.039, 21.488], [6.368, 3.904, 21.815], [4.098, 1.011, 17.889], [3.319, 9.484, 21.223], [6.085, 0.304, 19.827], [10.239, 6.795, 23.443], [4.156, 8.962, 23.033], [8.034, 1.8, 14.542], [7.689, 8.722, 16.198], [4.613, 3.682, 23.878], [5.474, 0.043, 23.523], [8.001, 3.322, 22.862], [6.239, 8.717, 14.509], [3.278, 6.127, 17.918], [1.376, 6.877, 18.312], [6.986, 3.588, 19.89], [9.368, 1.827, 22.74], [9.776, 4.96, 15.23], [0.188, 0.377, 23.35], [3.47, 8.721, 18.195], [6.277, 4.283, 18.072], [6.81, 0.142, 21.897], [4.124, 10.158, 19.467], [9.644, 9.138, 16.14], [2.859, 7.375, 23.259], [1.67, 0.246, 21.83], [1.385, 9.571, 14.558], [1.276, 6.853, 22.052], [5.781, 8.796, 21.63], [0.35, 1.83, 21.285], [0.128, 5.185, 21.432], [0.818, 8.822, 22.166], [7.759, 7.696, 17.955], [2.327, 3.778, 19.967], [9.435, 6.277, 11.742], [9.809, 1.973, 15.564], [5.793, 5.944, 13.973], [5.55, 6.033, 19.069], [2.513, 0.882, 19.856], [0.098, 7.434, 14.49], [3.189, 0.279, 12.903], [0.643, 1.481, 12.794], [4.165, 7.557, 15.547], [5.824, 9.257, 17.184], [7.203, 3.612, 14.214], [10.139, 3.841, 16.901], [2.419, 2.048, 14.559], [5.108, 10.424, 13.196], [1.438, 7.608, 16.45], [9.933, 0.462, 17.006], [5.205, 3.852, 13.287], [7.791, 0.349, 16.2], [7.692, 5.31, 15.292], [1.387, 9.968, 12.444], [6.474, 2.224, 17.597], [3.54, 5.842, 11.863]]}, "structure_after_r2SCAN": {"cell_angstrom": [10.5, 10.5, 29.0], "elements": "O O O Si O O Si Si O O O O O O Si O O Si Si O O O Si O O Si Si Si Si O O O Si Si O O O O O O O O O Si O Si O O O O O O Si Si Si O Si O Si O Si O O Si O Si Si O O O O O O O Hf Hf O O O Hf O O O Hf O Hf Hf O O O O Hf O Hf O O Hf O Hf O Hf O O Hf O Hf O O O O O O Hf O O O O Hf Hf Hf O O O O O Hf O Hf O O O Hf Hf Hf O O Hf O Hf O O O O O O O O O O O Nd O O O O O Zr Nd Zr O Zr Zr O Zr Zr O O", "tags": "01010100010011000111100111110000001010000111001100110011100000001111001121211112211112222111111121111222212212222111221122211112121121122122112111111111111111111111111", "positions_angstrom": [[1.491, 1.993, 8.652], [2.401, 3.848, 10.246], [9.067, 2.102, 5.146], [3.19, 7.384, 11.768], [9.126, 8.83, 7.304], [3.364, 8.012, 10.3], [10.117, 4.784, 8.028], [3.852, 3.66, 6.315], [1.049, 8.034, 7.371], [5.735, 8.536, 9.232], [8.272, 7.332, 5.304], [5.706, 0.946, 7.873], [6.818, 1.995, 9.796], [0.209, 10.245, 8.41], [5.2, 6.271, 6.93], [8.322, 10.027, 5.109], [3.523, 3.583, 7.875], [0.72, 0.814, 9.451], [2.522, 4.477, 11.704], [1.026, 4.961, 12.042], [9.897, 8.823, 12.254], [2.605, 4.09, 5.403], [10.39, 8.672, 8.307], [5.398, 1.765, 12.208], [7.76, 7.918, 10.854], [9.816, 1.944, 11.818], [6.788, 9.069, 10.304], [10.114, 4.878, 11.255], [1.323, 4.971, 5.778], [8.034, 4.657, 5.5], [4.728, 7.453, 5.924], [4.507, 6.543, 8.377], [7.152, 0.854, 8.624], [3.943, 8.838, 6.22], [1.652, -0.011, 10.448], [4.949, 4.838, 6.226], [10.135, 4.806, 9.638], [9.481, 3.463, 7.324], [6.614, 1.457, 5.428], [8.233, 0.871, 7.405], [0.058, 4.29, 5.038], [7.691, 10.107, 9.476], [5.522, 3.929, 11.239], [4.253, 8.016, 8.963], [1.112, 4.947, 7.406], [1.286, 8.006, 5.758], [9.98, 1.49, 10.276], [3.103, 3.563, 12.913], [4.82, 10.1, 5.793], [6.773, 6.34, 7.191], [9.43, 3.537, 11.84], [10.166, 7.931, 9.724], [9.26, 3.594, 5.707], [5.319, 1.043, 6.283], [2.884, 2.79, 9.12], [4.344, 7.98, 12.774], [5.49, 2.399, 10.672], [9.29, 6.03, 7.389], [9.034, 8.709, 5.68], [0.013, 8.662, 5.03], [8.076, 6.075, 6.307], [2.578, 8.879, 5.37], [1.52, 6.485, 5.281], [8.101, 0.973, 5.783], [5.996, 9.765, 11.481], [5.124, 7.357, 14.091], [9.336, 7.803, 11.128], [1.796, 7.849, 12.384], [3.565, 8.89, 7.799], [4.25, 2.17, 5.887], [4.113, 2.002, 9.859], [8.602, 1.217, 12.598], [6.799, 5.504, 22.964], [3.877, 0.043, 15.106], [4.087, 5.741, 23.063], [5.008, 7.403, 17.278], [8.228, 7.239, 14.905], [6.017, 5.827, 16.369], [1.619, 3.004, 16.596], [4.204, 1.838, 23.103], [8.111, 0.389, 23.105], [4.574, 2.597, 14.915], [8.154, 1.481, 20.745], [8.59, 8.424, 19.248], [4.321, 3.821, 18.284], [6.868, 7.431, 22.277], [1.305, 3.697, 21.494], [5.165, 7.454, 23.496], [10.385, 3.621, 23.083], [1.424, 0.2, 16.883], [9.424, 2.258, 17.914], [5.466, 1.011, 16.151], [0.349, 5.262, 17.775], [2.532, 9.3, 15.97], [8.785, 10.278, 18.53], [-0.098, 7.99, 18.969], [9.461, 9.211, 22.898], [2.212, 6.745, 19.969], [3.679, 5.432, 19.446], [6.368, 0.696, 14.298], [7.697, 1.61, 18.809], [7.928, 8.189, 23.67], [8.214, 6.314, 21.132], [9.077, 5.241, 22.657], [5.594, 2.088, 21.67], [2.697, 2.556, 18.206], [2.618, 2.247, 22.021], [4.797, 5.528, 21.248], [8.097, 4.446, 16.88], [2.233, 5.153, 22.5], [2.882, 0.13, 23.262], [8.386, 9.144, 21.188], [6.289, 4.009, 21.515], [4.021, 1.157, 17.608], [3.249, 9.609, 20.921], [6.038, 0.384, 19.519], [10.16, 6.901, 23.143], [4.077, 9.068, 22.733], [8.07, 1.755, 14.372], [7.513, 8.933, 15.902], [4.534, 3.788, 23.578], [5.395, 0.148, 23.223], [7.922, 3.428, 22.562], [6.184, 8.583, 14.263], [3.277, 6.279, 17.674], [1.308, 6.885, 18.049], [6.983, 3.679, 19.656], [9.288, 1.933, 22.44], [9.74, 5.015, 14.975], [0.109, 0.483, 23.05], [3.449, 8.826, 17.94], [6.273, 4.413, 17.882], [6.731, 0.248, 21.597], [4.059, 10.299, 19.163], [9.506, 9.298, 15.771], [2.78, 7.481, 22.959], [1.59, 0.351, 21.53], [1.354, 9.666, 14.379], [1.197, 6.958, 21.751], [5.702, 8.902, 21.33], [0.269, 1.94, 20.987], [0.04, 5.288, 21.13], [0.739, 8.927, 21.866], [7.466, 7.876, 17.673], [2.262, 3.923, 19.689], [9.443, 6.276, 11.747], [9.886, 1.967, 15.31], [5.698, 5.844, 13.809], [5.534, 6.171, 18.87], [2.456, 1.026, 19.572], [-0.055, 7.54, 14.347], [3.133, 0.248, 12.678], [0.662, 1.506, 12.637], [4.105, 7.55, 15.376], [5.702, 9.477, 16.819], [7.181, 3.536, 14.129], [10.125, 3.854, 16.614], [2.313, 1.853, 14.455], [5.027, 10.31, 13.063], [1.331, 7.647, 16.208], [9.946, 0.483, 16.818], [5.214, 3.696, 13.244], [7.757, 0.595, 16.199], [7.669, 5.361, 15.101], [1.341, 9.938, 12.305], [6.401, 2.415, 17.379], [3.448, 5.803, 11.738]]}, "notes_on_the_results": {"known_limit": "Where our DFT code holds a lanthanide's 4f shell in the core, it uses pslibrary's PAW files with an added f projector. That projector was set by agreement with VASP, so a repeat in VASP isn't wholly independent. "}, "run_times": ["melt and quench of 2 cells with the learned potential PET-MAD, 64 runs (167 atoms): 2,151 to 5,577 s each on 4 vCPUs (AMD EPYC, Intel Xeon).", "r²SCAN relaxation in our DFT code, 128 runs (167 atoms): 138 to 775 s each on 16 vCPUs (AMD EPYC, Intel Xeon).", "HSE06 single point in our DFT code, 4 runs (167 atoms): 468 to 963 s each on 16 vCPUs (AMD EPYC, Intel Xeon)."]}